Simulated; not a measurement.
{"formula": "Ag6SiO4(SeO4)", "space_group": "I4_1/amd", "property": "vacancy", "of": {"defect": "Ag vacancy", "site": ["Ag", "8e", 0, 0.25, 0.111], "charge": 0}, "method": {"name": "r²SCAN supercell, relaxed in a fixed cell", "program": "dft", "known_error": "In 25 pure metals the vacancy's energy was 0.3 eV from the measured one on average and up to 1.1 eV off; no alloy or metallic compound was checked, and of magnetic compounds only two oxides, whose O vacancies were 0.3 and 0.9 eV too high."}, "notes": ["It is in a supercell of 64 atoms that repeats every 9.9 Å.", "In the compound the chemical potential of Ag is at most its element's, and wherever it is lower, the vacancy costs less by as much.", "An element's sites are numbered in the order in which the structure lists them.", "The remaining notes are on the crystal's structure and ground state.", "r²SCAN puts Cu's and Ag's filled d levels too high, so such a compound's gap is typically 0.8 to 1.5 eV too narrow, and can close."], "structure": {"origin_choice": 2, "cell": {"a": 7.024, "c": 18.122}, "sites": [["Ag", "8e", 0, 0.25, 0.111], ["Ag", "16f", 0.2022, 0, 0], ["Si", "4a", 0, 0.75, 0.125], ["Se", "4b", 0, 0.25, 0.375], ["O", "16h", 0, 0.057, 0.4268], ["O", "16h", 0, 0.0577, 0.8231]], "relaxed_in": "r²SCAN", "starting_structure": "a guess, made by putting other elements into another crystal's structure, and relaxing or resizing it with learned potentials"}, "values": {"formation_energy_with_its_atom_put_in_its_element_eV": 0.74, "the_same_with_no_atom_moved_eV": 0.91, "element_as": "fcc Ag (space group Fm-3m)", "change_of_net_moment_muB": 0.0}, "ground_state": {"method": "r²SCAN", "program": "dft", "energy_above_hull_meV_per_atom": 0, "magnetic_order": "none"}, "notes_on_the_results": {"notes": ["Of the sites that DFT relaxed, the cheapest is Ag1.", "Relaxing moves the nearest atoms: 4 O by 0.13 Å outwards on average.", "A learned potential (PET-OMat) gave DFT its first guesses. It also pushed the atoms around this vacancy to look for other minima, and the lowest that it reached in that way led DFT to a higher form. Also relaxed: Ag1 from a pushed guess, 0.10 eV higher (its largest move is O's 1.93 Å and its shortest new contact is Ag–O at 2.42 Å); Ag2, 0.33 eV higher (its largest move is O's 0.24 Å). Part of that comparison is only on the relaxation's coarser k-points."]}, "run_times": {"this_property": ["The learned potential PET-OMat, relaxations of a supercell with a vacancy (63 atoms, 2 defect positions): 2.3 min on 16 vCPUs (AMD EPYC).", "r²SCAN relaxation in a fixed cell, 4 runs (16 k-points): from 23 s (63 atoms, 6 steps) to 76 s (64 atoms, 5 steps) on 16 vCPUs, summing to 3.6 min.", "r²SCAN single point, 11 runs: from 19 s (63 atoms, 16 k-points) to 13 min (63 atoms, 180 k-points) on 16 vCPUs, summing to 27 min.", "r²SCAN single point (32 atoms, 32 k-points): 26 s on 4 vCPUs (Intel Xeon).", "Together these used 8.9 vCPU-hours.", "Its runs, timed or not, include those on the perfect crystal, but not any shared ones behind its element's energy."]}}